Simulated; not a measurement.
{"formula": "TaMoRh6", "space_group": "P4/mmm", "property": "electric field gradients and quadrupole couplings", "method": {"name": "r²SCAN", "program": "dft", "known_error": "In our tests on 74 crystals, 83 quadrupole couplings of various elements lay typically 10% from the measured ones, and within 25% four times in five, though small ones can be far off."}, "notes": ["The gradients are for atoms at rest. Vzz is the tensor's principal value of largest size. A coupling is the size of eQVzz/h, for the isotope's tabulated quadrupole moment Q (Stone, IAEA, INDC(NDS)-0833, 2021). A site's number counts its element's sites in the structure's order.", "Spin–orbit coupling is left out, which can move the gradients at and beside Ta. In our tests it moved some heavy elements' by next to nothing, and Bi's in Bi₂Se₃ by over half."], "caution": "Some of these results are doubtful; see the notes after them.", "structure": {"cell": {"a": 5.442, "c": 3.845}, "sites": [["Ta", "1a", 0, 0, 0], ["Mo", "1c", 0.5, 0.5, 0], ["Rh", "2f", 0, 0.5, 0], ["Rh", "4k", 0.2536, 0.2536, 0.5]], "relaxed_in": "r²SCAN", "starting_structure": "a calculated one from the Alexandria database"}, "values": {"sites": {"Ta": {"Vzz_1e21_V_per_m2": -1.24, "asymmetry": 0.0, "isotope": "181Ta", "quadrupole_coupling_size_MHz": 95.3, "highest_NQR_line_MHz": 20.4}, "Mo": {"Vzz_1e21_V_per_m2": 0.73, "asymmetry": 0.0, "Vzz_axis": "along c", "isotope": "95Mo", "quadrupole_coupling_size_MHz": 0.391, "highest_NQR_line_MHz": 0.117}, "Rh1": {"Vzz_1e21_V_per_m2": -2.59, "asymmetry": 0.49}, "Rh2": {"Vzz_1e21_V_per_m2": -2.6, "asymmetry": 0.1}}}, "ground_state": {"method": "r²SCAN", "program": "dft", "energy_above_hull_meV_per_atom": 28, "magnetic_order": "none"}, "notes_on_the_results": {"notes": ["By Löwdin's projections, Mo's d orbitals hold 5.09 electrons, and dxy + dx²−y² − (dxz + dyz)/2 − dz² is +0.01, with z along the axis of Vzz. These counts move charge from anions to cations, so they compare only between sites with like neighbours, and to about 0.03 electron. A positive imbalance makes Vzz more positive, but uneven p orbitals, which aren't counted, often outweigh it.", "At Ta, Rh1 and Rh2, a coarser mesh of k-points may change the gradient by up to a quarter, or by 0.04 × 10²¹ V/m² where it is small."]}, "run_times": {"this_property": ["r²SCAN single point with electric field gradients (8 atoms, 3,388 k-points): 25 s on 16 vCPUs (Intel Xeon).", "r²SCAN single point with electric field gradients (8 atoms, 1,620 k-points): 35 s on 4 vCPUs (Intel Xeon).", "r²SCAN single point (8 atoms, 784 k-points): 26 s on 4 vCPUs (Intel Xeon).", "Together these used 11 vCPU-minutes."]}}